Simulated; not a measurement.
{"formula": "Mg3RhPd2In3", "space_group": "P-62m", "property": "orbital make-up of the electronic states", "method": {"name": "r²SCAN, with Löwdin's projections of the states", "program": "our DFT code", "known_error": "In our tests on 61 crystals, our DFT code and VASP agreed within 0.05 eV on a centre and 1 point on a share nine times in ten, but another choice of orbitals often changes a share by 10 to 60% of itself, and typically moves a centre by 0.1 eV, or by 0.3 for an early metal's d and 0.7 for a metal's p."}, "notes": ["Our DFT code projects the states on free atoms' orbitals, made orthogonal by Löwdin's method, and our own script averages over energy, so counts and shares are approximate.", "A shell's centre is the mean energy of the middle 80% of its filled states, over all its element's atoms, and its marks are the means around their 10% and 90% points. Its count includes its share of the bonds, so a formally empty shell has one too.", "Energies are from the Fermi level, and states are counted down to −12 eV, or −17 for In 5s and In 5p. A shell may have gaps between its marks, so its centre is a mean and needn't be a level. Weight in a distant band can pull a mark far out, and the centre too.", "Densities of states are of both spins, and are converged to about 5%, except beside narrow peaks and in dips. Those at the Fermi level are averaged over about 0.1 eV, so beside a steep edge they take in its tail.", "The rest of the states lies in shells that aren't named, such as most elements' outer s, or in no orbital, as between the atoms. Most metals' empty p shells aren't projected on, so their neighbours' counts and shares take in part of that weight.", "These states are calculated without spin–orbit coupling, which would split In 5p."], "structure": {"cell": {"a": 7.638, "c": 3.29}, "sites": [["Mg", "3f", 0.3861, 0, 0], ["Rh", "1a", 0, 0, 0], ["Pd", "2d", "1/3", "2/3", 0.5], ["In", "3g", 0.7186, 0, 0.5]], "relaxed_in": "r²SCAN", "starting_structure": "a calculated one from the Alexandria database"}, "values": {"filled_shells": {"Rh 4d": {"electrons_per_atom": 8.6, "centre_eV": -2.32, "lower_mark_eV": -4.0, "upper_mark_eV": -1.1}, "Pd 4d": {"electrons_per_atom": 9.5, "centre_eV": -3.01, "lower_mark_eV": -4.0, "upper_mark_eV": -2.0}, "In 5s": {"electrons_per_atom": 1.3, "centre_eV": -5.88, "lower_mark_eV": -8.2, "upper_mark_eV": -1.5}, "In 5p": {"electrons_per_atom": 2.5, "centre_eV": -3.05, "lower_mark_eV": -6.3, "upper_mark_eV": -0.5}}, "states_at_the_fermi_level_per_eV_per_atom": 0.37, "mean_states_per_eV_per_atom_in_ranges_from_the_fermi_level": {"−1.5 to 0 eV": 0.43, "−0.3 to 0 eV": 0.45, "0 to 0.3 eV": 0.35, "0 to 1.5 eV": 0.32}, "shares_at_the_fermi_level_percent": {"In 5p": 42, "Rh 4d": 22, "Pd 4d": 8, "In 5s": 8, "the rest": 20}, "states_at_the_fermi_level_per_eV_per_atom_of_its_element": {"Rh 4d": 0.74, "Pd 4d": 0.14, "In 5s": 0.088, "In 5p": 0.46}}, "ground_state": {"method": "r²SCAN", "program": "our DFT code", "energy_above_hull_meV_per_atom": 35, "magnetic_order": "none"}, "notes_on_the_results": {"notes": ["Within 1.5 eV of the Fermi level the density of states, per eV and atom and averaged over about 0.1 eV, is highest (0.52) at the lower end of that range. Within 1.5 eV of the Fermi level it is lowest (0.24) at the upper end of that range."]}, "run_times": {"this_property": ["Our DFT code, r²SCAN single point with density of states (9 atoms, 396 k-points, 2,000-point k-mesh for the density of states): 24 s on 16 vCPUs (AMD EPYC)."]}}